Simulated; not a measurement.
{"formula": "Cu12ZnAl3", "space_group": "P4/mmm", "property": "orbital make-up of the electronic states", "method": {"name": "r²SCAN, with Löwdin's projections of the states", "program": "our DFT code", "known_error": "In our tests on 61 crystals, our DFT code and VASP agreed within 0.05 eV on a centre and 1 point on a share nine times in ten, but another choice of orbitals often changes a share by 10 to 60% of itself, and typically moves a centre by 0.1 eV, or by 0.3 for an early metal's d and 0.7 for a metal's p."}, "notes": ["Our DFT code projects the states on free atoms' orbitals, made orthogonal by Löwdin's method, and our own script averages over energy, so counts and shares are approximate.", "A shell's centre is the mean energy of the middle 80% of its filled states, over all its element's atoms, and its marks are the means around their 10% and 90% points. Its count includes its share of the bonds, so a formally empty shell has one too.", "In our tests against measurement (in arXiv:1505.05245 and arXiv:2007.11150), r²SCAN put the d states of Zn and Cd 1.6 to 3.2 eV too high.", "Energies are from the Fermi level, and states are counted down to −12 eV, or −17 for Zn 3d and Al 3p. A shell may have gaps between its marks, so its centre is a mean and needn't be a level. Weight in a distant band can pull a mark far out, and the centre too.", "Densities of states are of both spins, and are converged to about 5%, except beside narrow peaks and in dips. Those at the Fermi level are averaged over about 0.1 eV, so beside a steep edge they take in its tail."], "caution": "Some of these results are doubtful; see the notes after them.", "structure": {"cell": {"a": 3.647, "c": 14.475}, "sites": [["Cu", "1a", 0, 0, 0], ["Cu", "1b", 0, 0, 0.5], ["Cu", "2g", 0, 0, 0.2492], ["Cu", "4i", 0, 0.5, 0.1246], ["Cu", "4i", 0, 0.5, 0.3745], ["Zn", "1c", 0.5, 0.5, 0], ["Al", "1d", 0.5, 0.5, 0.5], ["Al", "2h", 0.5, 0.5, 0.2491]], "relaxed_in": "r²SCAN", "starting_structure": "a calculated one from the Alexandria database"}, "values": {"filled_shells": {"Cu 3d": {"electrons_per_atom": 9.8, "centre_eV": -3.46, "lower_mark_eV": -4.8, "upper_mark_eV": -2.3}, "Zn 3d": {"electrons_per_atom": 10.0, "centre_eV": -7.71, "lower_mark_eV": -7.9, "upper_mark_eV": -7.0}, "Al 3p": {"electrons_per_atom": 2.8, "centre_eV": -4.14, "lower_mark_eV": -7.8, "upper_mark_eV": -0.5}}, "states_at_the_fermi_level_per_eV_per_atom": 0.3, "mean_states_per_eV_per_atom_in_ranges_from_the_fermi_level": {"−1.5 to 0 eV": 0.32, "−0.3 to 0 eV": 0.31, "0 to 0.3 eV": 0.28, "0 to 1.5 eV": 0.23}, "shares_at_the_fermi_level_percent": {"Al 3p": 32, "Cu 3d": 24, "the rest": 43}, "states_at_the_fermi_level_per_eV_per_atom_of_its_element": {"Cu 3d": 0.099, "Zn 3d": 0.008, "Al 3p": 0.52}}, "ground_state": {"method": "r²SCAN", "program": "our DFT code", "energy_above_hull_meV_per_atom": 8, "magnetic_order": "none"}, "notes_on_the_results": {"notes": ["Within 1.5 eV of the Fermi level the density of states, per eV and atom and averaged over about 0.1 eV, is highest (0.39) at −0.90 eV. Within 1.5 eV of the Fermi level it is lowest (0.18) at the upper end of that range.", "The rest of the states lies in shells that aren't named, such as most elements' outer s, or in no orbital, as between the atoms. At the Fermi level it is so large that the named shells are a poor description. Most metals' empty p shells aren't projected on, so their neighbours' counts and shares take in part of that weight."]}, "run_times": {"this_property": ["Our DFT code, r²SCAN single point with density of states (16 atoms, 300 k-points, 1,620-point k-mesh for the density of states): 35 s on 16 vCPUs (Intel Xeon)."]}}